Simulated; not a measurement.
{"formula": "Cu(OH)Cl", "space_group": "P2_1/c", "property": "magnetic ground state among collinear orders", "method": {"name": "r²SCAN+U+rVV10 (U = 3 eV on Cu)", "program": "dft", "known_error": "It can choose the wrong order, or give one to a crystal that really has none, and on three antiferromagnets of divalent Cu in our tests, r²SCAN with a U made the strongest coupling 1.3 to 1.9 times the measured one. Its competing phases and elements may have used one too. Put on one zero, their energies agreed within 0.13 meV per atom in nine of ten, but about one magnetic run in fifty ended in another state."}, "notes": ["The moments are spins alone, and a site's is that within a sphere whose radius is about 0.4 of its atom's shortest bond.", "In our tests on ten oxides and oxychlorides of divalent Cu, the gap in r²SCAN with a U missed measured ones by 0.4 eV on average, and was from 1.0 too narrow to 0.4 too wide."], "caution": "Some of these results are doubtful; see the notes after them.", "values": {"magnetic_order": "antiferromagnetic", "kind_of_order_is_decided_in_this_method": true, "net_moment_μB_per_formula_unit": 0.0, "site_moments_μB": {"Cu": [0.7, -0.7], "O": [0.03, -0.03], "Cl": [0.06, -0.06]}, "list_of_orders": [{"order": "the ground state's order (spins opposed in none of the Cu–Cu pairs at 3.03 Å, all at 3.29 Å, 2/3 at 3.32 Å and all at 5.44 Å)", "energy_meV_per_magnetic_atom": -10.5}, {"order": "spins opposed in all of the Cu–Cu pairs at 3.03 Å, all at 3.29 Å, 1/3 at 3.32 Å and all at 5.44 Å", "energy_meV_per_magnetic_atom": -9.9}, {"order": "spins opposed in none of the Cu–Cu pairs at 3.03 Å, all at 3.29 Å, 2/3 at 3.32 Å and none at 5.44 Å", "energy_meV_per_magnetic_atom": -9.7}, {"order": "spins opposed in all of the Cu–Cu pairs at 3.03 Å, half at 3.29 Å, 1/3 at 3.32 Å and none at 5.44 Å", "energy_meV_per_magnetic_atom": -9.3}, {"order": "parallel spins", "energy_meV_per_magnetic_atom": 0}]}, "structure": {"cell": {"a": 6.236, "b": 6.618, "c": 5.53, "beta": 118.31}, "sites": [["Cu", "4e", 0.0261, 0.1142, 0.2788], ["O", "4e", 0.1218, 0.6481, 0.9673], ["H", "4e", 0.2993, 0.66, 0.0664], ["Cl", "4e", 0.3131, 0.0904, 0.1315]], "relaxed_in": "r²SCAN+U+rVV10 (U = 3 eV on Cu)", "starting_structure": "a calculated one from the Materials Project"}, "ground_state": {"method": "r²SCAN+U+rVV10", "program": "dft", "energy_above_hull_meV_per_atom": 0}, "notes_on_the_results": {"notes": ["By their coarse meshes of k-points, the list's energies can be several meV off.", "Learned potentials relaxed some other structures of this formula and put them higher, and DFT didn't calculate them, so one may still be lower.", "Spins are parallel out to 3.02 Å, and opposed in 2/3 of the Cu–Cu pairs at 3.30 Å and in all at 3.33 Å. The spins form (120) layers 1.3 to 1.5 Å apart, two up and two down.", "This is the lowest state found from 15 collinear starts. The list's distances and energies, per Cu, are from rougher runs with fewer k-points, on the structure relaxed from parallel spins. With the two compared states relaxed and with the full k-points, this state lies 11.0 meV per Cu below parallel spins. The list leaves out further states, from −8.5 up.", "The electrons with a U may settle in several states, and this is the lowest that a search found in this cell."]}}